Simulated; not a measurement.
{"formula": "Au2SnTe3", "space_group": "P-3m1", "property": "band gap", "method": {"name": "HSE06, without phonons or spin–orbit coupling, but for the values that name the coupling", "program": "dft", "known_error": "In our tests HSE06 closed several narrow gaps, of up to 0.3 eV, and an optical one of 0.75 eV. A zero can also be false where the real crystal has a lower symmetry."}, "notes": ["The calculation keeps the crystal's symmetry, so it could miss a gap that needs orbitals or charges to order, or atoms to pair."], "structure": {"cell": {"a": 8.308, "c": 5.175}, "sites": [["Au", "1a", 0, 0, 0], ["Au", "3e", 0.5, 0, 0], ["Sn", "2d", "1/3", "2/3", 0.32], ["Te", "6i", 0.1727, 0.8273, 0.712]], "relaxed_in": "r²SCAN+rVV10", "starting_structure": "a calculated one from the Alexandria database"}, "values": {"band_gap_eV": 0.0, "band_gap_with_spin_orbit_eV": 0.0}, "ground_state": {"method": "r²SCAN+rVV10", "program": "dft", "energy_above_hull_meV_per_atom": 53, "band_gap_eV": 0.0, "band_gap_with_spin_orbit_eV": 0.0, "magnetic_order": "none"}, "notes_on_the_results": {"notes": ["When HSE06 is made self-consistent with spin–orbit coupling, there is still no gap."]}, "run_times": {"this_property": ["HSE06 single point with band energies (12 atoms, 72 k-points, bands at 9 k-points): 1.7 min on 16 vCPUs (Intel Xeon).", "r²SCAN+SOC single point with band energies (12 atoms, 112 k-points, with a search for the band edges over many further k-points): 26 s on 16 vCPUs (Intel Xeon).", "HSE06+SOC single point with band energies (12 atoms, 72 k-points, bands at 4 k-points): 9.3 min on 32 vCPUs (Intel Xeon).", "r²SCAN single point, 2 runs (12 atoms): 11 s (36 k-points) and 30 s (288 k-points) on 4 vCPUs (Intel Xeon).", "r²SCAN single point with band energies (12 atoms, 180 k-points, bands at 123 k-points): 27 s on 16 vCPUs (Intel Xeon).", "Together these used 5.7 vCPU-hours."]}}